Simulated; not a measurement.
{"formula": "Cu", "space_group": "Fm-3m", "property": "sound speeds, the Debye temperature, and rough estimates of the thermal conductivity", "method": {"name": "Christoffel's equation for sound, starting from the crystal as relaxed in r²SCAN", "program": "dft", "run_in": "r²SCAN", "by_quantity": ["Debye temperature, longitudinal speed of sound, transverse speed of sound: r²SCAN, from the elastic constants"], "in_general": "The elastic constants, from strained cells in the ground state's own method, give the speeds and the Debye temperature. Cahill's model gives the conductivity of a glass, and Slack's formula a rough one for the crystal, with no scattering calculated and the anharmonicity guessed from Poisson's ratio. In our test on 51 measured crystals, with r²SCAN's elastic constants, Slack's was typically off by a factor of 2.6, either way. The ground state's own program gives the stresses. Our own scripts fit the elastic constants to them, and apply the published formulas."}, "structure": {"cell": {"a": 3.577}, "sites": [["Cu", "4a", 0, 0, 0]], "relaxed_in": "r²SCAN", "starting_structure": "a measured one from the Crystallography Open Database"}, "values": {"longitudinal_sound_speed_of_a_polycrystal_in_km/s": 5.1, "shear_sound_speed_of_a_polycrystal_in_km/s": 2.5, "Debye_mean_of_the_sound_speeds_in_km/s": 2.75, "highest_sound_speed_in_any_direction_in_km/s": 5.56, "lowest_sound_speed_in_any_direction_in_km/s": 1.76, "acoustic_impedance_of_a_polycrystal_in_MRayl": 47.1, "Debye_temperature_from_the_elastic_constants_in_K": 363, "least_lattice_thermal_conductivity_at_300_K_by_Cahill's_model_in_W/(m_K)": 0.98, "lattice_thermal_conductivity_at_300_K_by_Slack's_formula_in_W/(m_K)": null}, "notes_on_the_results": {"notes": ["Sound, from the elastic constants by the DFT code's r²SCAN: in a polycrystal 5.10 km/s lengthwise and 2.50 in shear, from a bulk modulus of 164 GPa, a shear modulus of 57.6 GPa and a density of 9.22 g/cm³. Its acoustic impedance is 47.1 MRayl.", "The three waves' speeds in km/s are 4.68, 3.15 and 3.15 along a. Over all directions they range from 1.76 to 5.56.", "Debye temperature: 363 K, from a mean speed of 2.75 km/s, which is over the single crystal's directions and weights the slowest waves most.", "Cahill's model gives 0.98 W/(m K) at 300 K for the conductivity that its lattice would have as a glass, which is roughly the least that it could have.", "In r²SCAN it is a metal, whose electrons carry and scatter heat, so Slack's estimate is left out."]}, "run_times": {"this_calculation": ["r²SCAN relaxation in a fixed cell for the elastic constants, 2 runs (1 atom, 32×32×32 k-mesh, 1 step): 8 s each on 16 vCPUs (AMD EPYC)."]}}